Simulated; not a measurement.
{"film": "amorphous In–Ga–Zn oxide (In:Ga:Zn = 2:1:2)", "defect": "an added H₂ molecule", "method": "Plane-wave PAW DFT in our DFT code, at the one k-point (¼, ¼, ¼) and at the film's own fixed lattice. r²SCAN found the structures, with the middle of a smooth cutoff at 330 eV in the searches and then at 540 eV. HSE06, DD-PBE0 and HISS are single points at those structures, at 510 eV. DD-PBE0 has 1/ε∞ = 0.265 of exact exchange, by the film's calculated ε∞, and HISS is a double range-separated hybrid. An even number of electrons was relaxed without spin, and then tested for a lower magnetic state in r²SCAN, but in the hybrids only at saddles with a narrow gap. \"HSE06, relaxed\" is no single point, but has each structure converged again in HSE06. At each charge DFT relaxed starting structures about the site, and for a full shell that stayed there a learned potential proposed more. The lowest form at the site was taken, which needn't be the lowest in the cell. Where hops were searched, it then settled, step by step, into any lower minimum that it reaches with its electrons kept, either over less than 0.2 eV or, if that minimum is no hop away, by a way no higher than its lowest hop. Values are for the settled form unless they say otherwise. Only intact H₂ was searched, and a split pair may lie lower. Its turning is treated as a harmonic vibration, which is crude in a wide void. A formation energy has the Fermi level at the conduction edge, counts O from ½O₂ and H from ½H₂ at rest, and has Kumagai and Oba's correction for a charge's images. A level (q/q′) is the Fermi level at which those charges tie. Levels are counted from the same method's conduction edge in the perfect cell, with its atoms at rest, so a negative one is in the gap and a positive one in the band. A hop moves an O or H by over 1.5 Å to another site, or changes what an H is bonded to. It keeps any trapped electrons at every minimum and saddle on its way, and in r²SCAN has a barrier back of at least 0.15 eV. Its barrier is r²SCAN's highest saddle over the start, with no zero-point energy or correction for images. Where it has several, those within 0.1 eV of that one were tested too, and some lower ones, as where its prefactor is large. Its rate adds the waiting time over any of them that lengthens the wait by a quarter or more in some method. An untested one may still be the slowest. A rate is along that one way, and counts no time in any minimum but the start. A hop's end may fall further. A single hop may be undone, so these aren't the activation energies of diffusion. Rates are from harmonic transition-state theory with quantum modes and no thermal expansion, times Skodje and Truhlar's tunnelling factor for a parabolic barrier. A prefactor is one saddle's rate divided by exp(−barrier/kT), so it includes the zero-point energy, which the barrier leaves out. Every method's rate has r²SCAN's prefactor, in which any other mode within 15 cm⁻¹ of zero counts as 15. A site that has no such form, as one that traps nothing, has no value. A hop is a site's lowest of its sort in r²SCAN, even where the defect would sooner ionise. A site has no value where none of that sort was converged, and may have none where its search suggests a lower one, so those that have one needn't be typical. Nor has it one in a method in which the hop is shallow, with a filled level at its start or a counted saddle over the conduction edge or within 0.3 eV of it. Two sites of a cell that give the same values, as where they lead to one form, count once. Each quantity is over the sites that have it in all the methods shown, and a method that lacks over a fifth of its sites isn't shown. Sites are grouped by the metals about the vacant site, the hydroxyl's O or the hydride, and for a level about the O that was taken out.", "film's_making": "The film is modelled by 7 cubic, periodic and stoichiometric cells of 161 atoms, with no surface and no hydrogen of their own. A learned potential cooled each from a melt, at 10 K/ps from 1,900 to 700 K, at no pressure. 1 more of this film's cells was dropped for beginning to crystallise. r²SCAN relaxed the cells to zero pressure, though a cube keeps a shear stress of about 1 GPa, and aged them: it put a vacancy (neutral, and +2) or a proton at each O, or a hydride beside each metal atom, relaxed, undid that and relaxed again, and kept any form that was over 0.04 eV lower with no O–O or metal–metal bond. A wider search can still find lower ones. A sputtered or ALD film isn't made so, and its structure may differ.", "known_errors": {"levels": "At 34 sites r²SCAN's search was repeated with twice the effort and another seed. Of their 60 forms, 49 kept their energy within 0.05 eV. Seven came out lower, by up to 0.4 eV (about 30% of r²SCAN's gap), and four higher, by up to 0.75. Forms in five compositions were relaxed again in cells eight times as large, in r²SCAN at the lower cutoff and with no new search. Some bare vacancies then gave their electrons to the band, and fell by 0.4 to 1.5 eV (30% of r²SCAN's gap or more), so the small cell can hold forms that a film wouldn't. They were all three neutral ones whose filled level lay within 0.3 eV of the conduction edge, three of 13 from there to 0.7, and seven of nine at +1 within 0.6, but none of 13 deeper forms. With electrons kept at the defect, 39 levels moved by 0.05 eV (root mean square; 4% of that gap), and 81 formation energies by 0.06, but 20 others, in which more than five atoms move over 0.5 Å, by 0.18 (15%). At the same structures, 16 r²SCAN levels differed in VASP by 0.04 eV, and 40 formation energies by 0.07 (root mean squares; 3 and 5% of the gap). From each method's conduction edge, 29 levels lay on average 0.57 eV higher in r²SCAN than in the RPA with G₀W₀'s edge, and 0.40 higher in HSE06 (19 and 14% of G₀W₀'s gap). DD-PBE0's and HISS's differed from the RPA's by 2 and 5% of it (root mean squares), though their gaps are 17% wider.", "hops": "At 34 sites r²SCAN's search was repeated with twice the effort and another seed. Of their 50 lowest barriers, 37 stayed within 0.05 eV. The rest moved by a median of 24%, and three several-fold, mostly as the defect began in another form. At the full cutoff and with opposite finite differences, 12 hops' r²SCAN prefactors moved by 0.08 of a decade (root mean square; 20%), but the harmonic approximation itself wasn't tested. Converged again in cells eight times as large, in r²SCAN at the lower cutoff, 61 barriers moved by 0.10 eV (root mean square; 12% of their mean), and most where the defect rearranges the film widely. Nine more had saddles whose filled level lay over r²SCAN's conduction edge or within 0.3 eV of it, and at least four of those ionised. Even with their electrons kept at the defect, the nine fell by 25% on average (17% in HSE06 at those structures), and two by over 75%. At the same structures, 31 r²SCAN barriers differed in VASP by 0.05 eV (root mean square; 6%). Against the RPA at the same structures, 36 barriers of defects with H were on average 12% lower in r²SCAN, and 7 to 8% in HSE06 and DD-PBE0, while HISS's scattered by 12%. For 24 of bare vacancies, the root mean square difference was 5% in HSE06 and DD-PBE0, 10% in r²SCAN and 14% in HISS."}, "lab_check": {"levels": "We found no measured energy of H₂ in such a film, so that is unchecked. In crystalline ZnO, r²SCAN's harmonic H–H stretch was 1.4% under the one that measured lines imply.", "hops": "We found no measured barrier or rate that is known to be this defect's, so these values are unchecked. Models of films' anneals and transistors' drift that were built on like calculations have missed their tests against measurements."}, "density_g/cm³": 6.03, "sites": "7 in 7 cells, each chosen beside its cell's widest void", "mean_gap_eV": {"r²SCAN": 1.21, "HSE06": 2.32, "DD-PBE0": 3.16, "HISS": 3.23, "HSE06, relaxed": 2.37}, "the formation energy at charge 0, where H₂ stays whole, in eV": {"sites": 4, "mean": {"r²SCAN": 0.16, "HSE06": 0.26, "DD-PBE0": 0.25, "HISS": 0.19, "HSE06, relaxed": 0.26}, "standard_deviation": {"r²SCAN": 0.12, "HSE06": 0.12, "DD-PBE0": 0.11, "HISS": 0.12, "HSE06, relaxed": 0.12}, "least": {"r²SCAN": 0.05, "HSE06": 0.14, "DD-PBE0": 0.13, "HISS": 0.06, "HSE06, relaxed": 0.15}, "most": {"r²SCAN": 0.27, "HSE06": 0.36, "DD-PBE0": 0.35, "HISS": 0.31, "HSE06, relaxed": 0.36}}, "the barrier of the lowest hop found at charge 0 (from H₂ to one H on metal and a hydroxyl), in eV": {"sites": 4, "mean": {"r²SCAN": 0.41, "HSE06": 0.4, "DD-PBE0": 0.42, "HISS": 0.52, "HSE06, relaxed": 0.4}, "standard_deviation": {"r²SCAN": 0.03, "HSE06": 0.05, "DD-PBE0": 0.05, "HISS": 0.07, "HSE06, relaxed": 0.04}, "least": {"r²SCAN": 0.37, "HSE06": 0.33, "DD-PBE0": 0.35, "HISS": 0.44, "HSE06, relaxed": 0.33}, "most": {"r²SCAN": 0.43, "HSE06": 0.44, "DD-PBE0": 0.46, "HISS": 0.6, "HSE06, relaxed": 0.43}}, "log10 of the rate per second of the lowest hop found at charge 0 (from H₂ to one H on metal and a hydroxyl), at 100 °C": {"sites": 4, "mean": {"r²SCAN": 7.6, "HSE06": 7.6, "DD-PBE0": 7.4, "HISS": 6.0, "HSE06, relaxed": 7.7}, "standard_deviation": {"r²SCAN": 0.6, "HSE06": 0.4, "DD-PBE0": 0.3, "HISS": 0.2, "HSE06, relaxed": 0.6}}, "log10 of the rate per second of the lowest hop found at charge 0 (from H₂ to one H on metal and a hydroxyl), at 250 °C": {"sites": 4, "mean": {"r²SCAN": 8.8, "HSE06": 8.9, "DD-PBE0": 8.7, "HISS": 7.7, "HSE06, relaxed": 8.9}, "standard_deviation": {"r²SCAN": 0.6, "HSE06": 0.4, "DD-PBE0": 0.4, "HISS": 0.1, "HSE06, relaxed": 0.5}}, "log10 of the rate per second of the lowest hop found at charge 0 (from H₂ to one H on metal and a hydroxyl), at 400 °C": {"sites": 4, "mean": {"r²SCAN": 9.5, "HSE06": 9.6, "DD-PBE0": 9.5, "HISS": 8.7, "HSE06, relaxed": 9.6}, "standard_deviation": {"r²SCAN": 0.6, "HSE06": 0.4, "DD-PBE0": 0.4, "HISS": 0.2, "HSE06, relaxed": 0.5}}, "the barrier of the lowest hop found at charge 0 (H₂ moves to another place), in eV": {"sites": 4, "mean": {"r²SCAN": 0.73, "HSE06": 0.73, "DD-PBE0": 0.73, "HISS": 0.75, "HSE06, relaxed": 0.73}, "standard_deviation": {"r²SCAN": 0.28, "HSE06": 0.28, "DD-PBE0": 0.28, "HISS": 0.31, "HSE06, relaxed": 0.28}, "least": {"r²SCAN": 0.38, "HSE06": 0.36, "DD-PBE0": 0.36, "HISS": 0.35, "HSE06, relaxed": 0.36}, "most": {"r²SCAN": 1.05, "HSE06": 1.04, "DD-PBE0": 1.05, "HISS": 1.1, "HSE06, relaxed": 1.04}}, "log10 of the rate per second of the lowest hop found at charge 0 (H₂ moves to another place), at 100 °C": {"sites": 4, "mean": {"r²SCAN": 2.5, "HSE06": 2.4, "DD-PBE0": 2.4, "HISS": 2.0, "HSE06, relaxed": 2.4}, "standard_deviation": {"r²SCAN": 4.2, "HSE06": 4.2, "DD-PBE0": 4.2, "HISS": 4.5, "HSE06, relaxed": 4.2}}, "log10 of the rate per second of the lowest hop found at charge 0 (H₂ moves to another place), at 250 °C": {"sites": 4, "mean": {"r²SCAN": 5.3, "HSE06": 5.3, "DD-PBE0": 5.3, "HISS": 5.0, "HSE06, relaxed": 5.3}, "standard_deviation": {"r²SCAN": 3.1, "HSE06": 3.1, "DD-PBE0": 3.1, "HISS": 3.3, "HSE06, relaxed": 3.1}}, "log10 of the rate per second of the lowest hop found at charge 0 (H₂ moves to another place), at 400 °C": {"sites": 4, "mean": {"r²SCAN": 6.9, "HSE06": 6.9, "DD-PBE0": 6.9, "HISS": 6.7, "HSE06, relaxed": 6.9}, "standard_deviation": {"r²SCAN": 2.5, "HSE06": 2.5, "DD-PBE0": 2.5, "HISS": 2.7, "HSE06, relaxed": 2.5}}}